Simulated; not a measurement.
{"formula": "RbBS2", "space_group": "R-3c", "property": "band gap under pressure", "method": {"name": "r²SCAN+rVV10, from cells of slightly less and more volume with the shape and atoms relaxed, at 0 K", "program": "dft", "known_error": "In our tests of r²SCAN on nine mostly stiff crystals without moments, the gap's dE/d ln V was on average 1.0 eV from the measured one and its dE/dP 7 meV per GPa, though a soft crystal's error per GPa can be many times that."}, "notes": ["The remaining notes are on the crystal's structure and ground state.", "The gap in r²SCAN+rVV10 is typically 20 to 30% too narrow, by our tests."], "caution": "Some of these results are doubtful; see the notes after them.", "values": {"gap_slope_with_pressure_meV_per_GPa": -42.3, "gap_slope_with_log_volume_eV": 0.75, "least_direct_gap_slope_with_log_volume_eV": 0.75, "hydrostatic_bulk_modulus_GPa": 17.6}, "structure": {"cell": {"a": 15.908, "c": 8.702}, "sites": [["Rb", "18e", 0.4472, 0, 0.25], ["B", "18e", 0.1132, 0, 0.25], ["S", "18e", 0.2246, 0, 0.25], ["S", "18e", 0.8828, 0, 0.25]], "relaxed_in": "r²SCAN+rVV10", "starting_structure": "a measured one from the Crystallography Open Database"}, "ground_state": {"method": "r²SCAN+rVV10", "program": "dft", "energy_above_hull_meV_per_atom": 0, "band_gap_eV": 3.1, "magnetic_order": "none"}, "notes_on_the_results": {"notes": ["With 2% less and more volume (steps of 0.02 in ln V), and the shape and atoms relaxed, the pressure changes by +0.37 and −0.33 GPa, which is a bulk modulus of 17.6 GPa. Each 1% of volume changes a by 0.15% and c by 0.70%.", "The r²SCAN+rVV10 gap changes by −15 meV when squeezed and by +15 meV when stretched, so dE/d ln V is 0.75 eV and dE/dP is −42.3 meV per GPa.", "The gap stays direct, so the least direct gap has nearly the same slope.", "A slope of under 1 eV in the volume is within the method's error, so even its sign is unsure."]}, "run_times": {"this_property": ["r²SCAN+rVV10 relaxation in a fixed cell, 5 runs (24 atoms, 80 k-points): from 11 s (2 steps) to 21 s (3 steps) on 16 vCPUs (AMD EPYC), summing to 79 s.", "r²SCAN+rVV10 single point with band energies, 3 runs (24 atoms, 3×3×3 k-mesh, bands at 10 k-points): 6 to 9 s each on 16 vCPUs (AMD EPYC), summing to 22 s.", "Together these used 27 vCPU-minutes."]}}